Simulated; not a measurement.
{"formula": "Ba3(AsO4)2", "space_group": "R-3m", "property": "lattice thermal conductivity", "of": {"temperature_K": 600}, "method": {"name": "the phonons' Boltzmann equation with three-phonon, four-phonon and isotope scattering, and wave-like tunnelling between branches, on forces from r²SCAN", "program": "The DFT code, phono3py 4.13 and FourPhonon 1.3, with our own scripts for the force constants", "known_error": "In our tests near 300 K, some in PBEsol, crystals that were too anharmonic for this method or had imaginary modes came out at 0.3 to 4 times the measured value."}, "notes": ["An element's sites are numbered in the order in which the structure lists them.", "Wavevectors q are in the reciprocal axes of the conventional cell.", "The remaining notes are on the crystal's structure and ground state.", "The gap in r²SCAN is typically 20 to 30% too narrow, by our tests."], "caution": "Some of these results are doubtful; see the notes after them.", "values": {"conductivity_W_per_m_K": null}, "structure": {"cell": {"a": 5.783, "c": 21.291}, "sites": [["Ba", "3a", 0, 0, 0], ["Ba", "6c", 0, 0, 0.2061], ["As", "6c", 0, 0, 0.4071], ["O", "6c", 0, 0, 0.3279], ["O", "18h", 0.1595, 0.8405, 0.5659]], "relaxed_in": "r²SCAN", "starting_structure": "a measured one from the Crystallography Open Database"}, "ground_state": {"method": "r²SCAN", "program": "dft", "energy_above_hull_meV_per_atom": 0, "magnetic_order": "none"}, "notes_on_the_results": {"notes": ["The conductivity isn't settled, since at 600 K the calculated widths of its phonons are on average 10.8% of their frequencies, and we trust this perturbation theory only up to 8%. Without four-phonon scattering, whose calculated rates are unsure once they are so high, the mean width would be 5.0%. The fitted force constants give no imaginary phonon.", "The solution itself came to 0.85 W/(m K), as a mean over directions. That and the figures below may be far off, and count as no values. In our tests, crystals that were too anharmonic mostly came out at 0.4 to 0.9 times their measured conductivities, but CuI at 4 times. The force constants were fitted to the forces in 88 randomly displaced supercells, with Born charges found by perturbation theory with r²SCAN.", "By direction, the solution came to 0.80 W/(m K) in the plane of a and b, and 0.93 along c.", "The heat capacity is 2.42 MJ/(m³ K). In displacements as large as classical thermal motion's, the cubic forces are 24% of the harmonic ones. The strongest bonds set that figure, which says little of a loosely held atom. Over all the modes, most of which carry little heat, the phonons' widths are on average 10.8% of their frequencies, and would be 5.0% without four-phonon scattering. Four-phonon collisions make 40% of the scattering of those that carry the heat.", "Half of the heat is carried by phonons below 54 cm⁻¹, and nine tenths below 393, in a spectrum that reaches 889 and whose widest gap runs from 463 to 779. Half is carried by free paths of over 2.2 nm, in modes that hold 0.99% of the heat capacity. Half is carried by phonons that are faster than 2.2 km/s, and half by those that live longer than 0.97 ps. These medians follow whichever modes still carry the heat, so more scattering can raise them.", "By frequency, in steps of 50 cm⁻¹ from zero, the shares of the heat are 47, 24, 10, 4, 0, 0, 2, 4 and 5%, with 3% above 450. By branch, counted from the lowest at each wavevector, the first 6 carry 12, 25, 16, 4, 7 and 5%, and the other 33 together 32%.", "These are the 8 modes with the largest shares of the heat on this mesh of 729 wavevectors, each with its number of equivalent wavevectors, its frequency, speed and lifetime, and their joint share: branch 3 at q = (1/9, 0, 0), ×6, 33 cm⁻¹, 4.4 km/s, 5.0 ps, 6.8%; branch 2 at q = (1/9, 0, 0), ×6, 19 cm⁻¹, 2.6 km/s, 12 ps, 6.1%; branch 2 at q = (0, 1/9, 1/3), ×6, 24 cm⁻¹, 2.6 km/s, 9.9 ps, 3.8%; branch 2 at q = (1/9, 0, 1/3), ×6, 25 cm⁻¹, 2.7 km/s, 9.0 ps, 3.8%; branch 3 at q = (1/9, 0, 1/3), ×6, 41 cm⁻¹, 4.4 km/s, 2.7 ps, 3.0%; branch 1 at q = (1/9, 0, 0), ×6, 17 cm⁻¹, 2.3 km/s, 7.4 ps, 2.8%; branch 1 at q = (0, 0, 1/3), ×2, 13 cm⁻¹, 2.5 km/s, 17 ps, 1.8%; branch 2 at q = (0, 0, 1/3), ×2, 13 cm⁻¹, 2.5 km/s, 17 ps, 1.8%. The modes nearest Γ also stand for the longer waves that the mesh misses, so their shares, and those of the lowest frequencies, depend on the mesh. The four-phonon rates are sampled at random, so the lifetime and share of a mode that is scattered mostly that way can be far off.", "It would be 55% higher without four-phonon scattering, the same with one isotope of each element, and the same by relaxation times. Tunnelling between modes gives 46% of it, or 0.38 W/(m K), which is left out of the shares of the heat above. Our own correction for the longest sound waves, which phono3py's mesh samples poorly, gives 8% of the conductivity. In grains of 100 nm, whose walls scatter every phonon, it is 0.80 W/(m K), or 94% as much. Of the heat in those grains, tunnelling aside, half is carried below 61 cm⁻¹ and nine tenths below 398, and the lowest three branches carry 48%. With the bulk crystal's tunnelling, the conductivity within such a grain is 0.76 W/(m K) along a, 0.76 along b and 0.89 along c. Tunnelling isn't calculated again for the mean values without four-phonon scattering, with one isotope of each element and in grains, but is held at 0.38 W/(m K).", "By the fitted force constants, the lowest optical mode at Γ is 51 cm⁻¹, moving the atoms mostly perpendicular to c, with 67% of its kinetic energy on Ba (62% on Ba1) and 29% on O (24% on O1); and the lowest mode of the waves that double the cell, at q = (0, 0, 3/2), is 38 cm⁻¹, moving the atoms mostly perpendicular to c, with 69% of its kinetic energy on Ba (69% on Ba1) and 30% on O (22% on O1). Under 40 cm⁻¹ the fit can be off by tens of cm⁻¹, and can hide a weak instability.", "At 600 K its phonons are strongly damped. Heat then also shifts their frequencies, which is left out, and can change the value by a third or more.", "A separate calculation of its harmonic spectrum, by frozen waves, found no imaginary mode at its own wavevectors."]}, "run_times": {"this_property": ["Drawing of randomly displaced supercells: 2 s on 4 vCPUs (AMD EPYC).", "r²SCAN single point, 26 runs: from 16 s (39 atoms, 6 k-points) to 26 s (52 atoms, 6 k-points) on 4 vCPUs (AMD EPYC), summing to 8.9 min.", "r²SCAN single point, 66 runs: from 8 s (39 atoms, 12 k-points) to 24 s (65 atoms, 2×2×2 k-mesh) on 16 vCPUs (AMD EPYC), summing to 15 min.", "r²SCAN DFPT permittivity and Born charges with their ground state (13 atoms, 4×4×4 k-mesh, further k-points of its own for the field's response): 12 s on 16 vCPUs (AMD EPYC).", "phono3py and FourPhonon, phonon Boltzmann transport with three-phonon scattering and randomly sampled four-phonon processes, after a fit of force constants to given forces (13 atoms, 729 three-phonon q-points): 4.7 min on 16 vCPUs (AMD EPYC).", "Together these used 5.8 vCPU-hours."]}}